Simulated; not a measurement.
{"formula": "TiNiPdSn", "space_group": "F-43m", "property": "band gap", "method": {"name": "HSE06, without phonons or spin–orbit coupling", "program": "dft", "known_error": "In our tests HSE06 closed several narrow gaps, of up to 0.3 eV, and an optical one of 0.75 eV. A zero can also be false where the real crystal has a lower symmetry."}, "structure": {"cell": {"a": 6.261}, "sites": [["Ti", "4a", 0, 0, 0], ["Ni", "4c", 0.25, 0.25, 0.25], ["Pd", "4d", 0.75, 0.75, 0.75], ["Sn", "4b", 0.5, 0.5, 0.5]], "relaxed_in": "r²SCAN", "starting_structure": "a calculated one from the Alexandria database"}, "values": {"band_gap_eV": 0.0, "band_gap_with_spin_orbit_eV": null}, "ground_state": {"method": "r²SCAN", "program": "dft", "energy_above_hull_meV_per_atom": 102, "band_gap_eV": 0.0, "band_gap_with_spin_orbit_eV": 0.0, "magnetic_order": "none"}, "notes_on_the_results": {"notes": ["HSE06 with spin–orbit coupling wasn't run, since so plain a metal would have no gap with it either."]}, "run_times": {"this_property": ["HSE06 single point with band energies (4 atoms, 6×6×6 k-mesh, bands at 3 k-points): 12 s on 16 vCPUs (AMD EPYC)."]}}